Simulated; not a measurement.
{"formula": "LaRu2GeN", "space_group": "Cmcm", "property": "plasma frequency and Fermi velocity", "method": {"name": "r²SCAN", "program": "The DFT code and BoltzTraP2 26.3.1", "known_error": "In our tests on 28 metals, its plasma frequencies missed the measured ones by 13% in the median and were mostly too high, most of all in the magnets Fe and FeSn, at 1.7 and 2.6 times the measured."}, "notes": ["BoltzTraP2 interpolated the bands from 228 irreducible k-points. The sums over the Fermi surface are at 300 K, without spin–orbit coupling. The plasma frequency is Drude's, unscreened. All electrons are taken to have one mean free path λ, which isn't calculated. Correlations that make electrons heavier are left out."], "values": {"plasma_frequency_eV": 3.35, "rms_fermi_velocity_1e5_m_per_s": 3.89, "resistivity_times_mean_free_path_1e-16_ohm_m2": 18.2, "lowest_plasma_frequency_eV": 2.75, "highest_plasma_frequency_eV": 3.69, "resistivity_times_mean_free_path_along_best_axis_1e-16_ohm_m2": 15.5, "resistivity_times_mean_free_path_along_worst_axis_1e-16_ohm_m2": 26.8}, "structure": {"cell": {"a": 3.956, "b": 11.319, "c": 7.273}, "sites": [["La", "4c", 0, 0.4503, 0.25], ["Ru", "8f", 0, 0.1617, 0.0551], ["Ge", "4c", 0, 0.7286, 0.25], ["N", "4a", 0, 0, 0]], "relaxed_in": "r²SCAN", "starting_structure": "a calculated one from the Alexandria database"}, "ground_state": {"method": "r²SCAN", "program": "dft", "energy_above_hull_meV_per_atom": 16, "magnetic_order": "none"}, "notes_on_the_results": {"notes": ["The plasma frequency is 3.69 eV along c, 3.52 along b and 2.75 along a, with a root mean square of 3.35. On their own k-mesh, these sums have 0.46 states per eV and atom at the Fermi level.", "The resistivity times λ is 15.5 × 10⁻¹⁶ Ω m² along c, 15.9 along b and 26.8 along a, with a harmonic mean of 18.2."]}, "run_times": {"this_property": ["r²SCAN single point with band energies, 3 runs (10 atoms, 300 k-points): from 8 s (bands at 99 k-points) to 16 s (bands at 320 k-points) on 16 vCPUs (AMD EPYC), summing to 36 s.", "BoltzTraP2, band interpolation and Boltzmann transport, 2 runs (10 atoms, 6 bands): 3 s (99 irreducible k-points) and 3 s (228 irreducible k-points) on 4 vCPUs (AMD EPYC).", "Together these used 10 vCPU-minutes."]}}